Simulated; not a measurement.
{"formula": "Y3ZnAl", "space_group": "Cmcm", "property": "electric field gradients and quadrupole couplings", "method": {"name": "r²SCAN", "program": "dft", "known_error": "These runs use the DFT code's usual PAW data, as the ground state did."}, "notes": ["The gradients are for atoms at rest. Vzz is the tensor's principal value of largest size. A coupling is the size of eQVzz/h, for the isotope's tabulated quadrupole moment Q (Stone, IAEA, INDC(NDS)-0833, 2021). A site's number counts its element's sites in the structure's order.", "The gradients are those of the magnetic state, whose order, uneven filling of the orbitals or slight distortion can give a site a gradient or an asymmetry that the structure's symmetry forbids. Where it makes a site's atoms differ, the largest is given. An NQR line leaves out the hyperfine field of that order, which would split it."], "caution": "Some of these results are doubtful; see the notes after them.", "values": {"sites": {"Y1": {"Vzz_1e21_V_per_m2": 1.7, "asymmetry": 0.47}, "Y2": {"Vzz_1e21_V_per_m2": 0.56, "asymmetry": 0.65}, "Y3": {"Vzz_1e21_V_per_m2": 1.31, "asymmetry": 0.66}, "Zn": {"Vzz_1e21_V_per_m2": -0.41, "asymmetry": 0.12, "isotope": "67Zn", "quadrupole_coupling_size_MHz": 1.21, "highest_NQR_line_MHz": 0.362}, "Al": {"Vzz_1e21_V_per_m2": -0.24, "asymmetry": 0.28, "Vzz_axis": "along b", "isotope": "27Al", "quadrupole_coupling_size_MHz": 0.858, "highest_NQR_line_MHz": 0.254}}}, "structure": {"cell": {"a": 5.074, "b": 19.58, "c": 5.111}, "sites": [["Y", "4c", 0, 0.0661, 0.25], ["Y", "4c", 0, 0.2496, 0.25], ["Y", "4c", 0, 0.4328, 0.25], ["Zn", "4c", 0, 0.6582, 0.25], ["Al", "4c", 0, 0.8409, 0.25]], "relaxed_in": "r²SCAN", "starting_structure": "a calculated one from the Alexandria database"}, "ground_state": {"method": "r²SCAN", "program": "dft", "energy_above_hull_meV_per_atom": 27, "magnetic_order": "antiferromagnetic"}, "notes_on_the_results": {"notes": ["At Y1, Y2, Y3 and Zn, a coarser mesh of k-points may change the gradient by up to a quarter, or by 0.04 × 10²¹ V/m² where it is small.", "The remaining notes are on the crystal's structure and ground state.", "Only some starts reach its moments, and DFT often gives such a metal moments that the real one lacks, so this one's may not be real.", "Against the structure on which the magnetic orders were first compared, the lowest one's relaxation strains the crystal by up to 1.8% and shifts atoms by up to 0.07 Å."]}, "run_times": {"this_property": ["r²SCAN single point with electric field gradients (20 atoms, 384 k-points, spin-polarised): 1.7 min on 16 vCPUs (Intel Xeon).", "r²SCAN single point with electric field gradients on a coarser k-mesh as a check (20 atoms, 168 k-points, spin-polarised): 81 s on 16 vCPUs (Intel Xeon).", "Together these used 49 vCPU-minutes."]}}